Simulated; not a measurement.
{"series": "Permittivity and gap: anatase TiO₂ with 4 In for Ti in 8 formula units, made neutral, in the lowest arrangement found, stress-free", "what_changes": "what makes it neutral", "about": "These values are gathered from the members' own records, and the series may have further members that aren't given here. A pair of members is compared in the methods that have both. The methods disagree on it if two put it in opposite orders, each by more than any stated margin, and it's otherwise too close to tell if one is within that margin. Signs are counted likewise. A percentage is null where the mean size is within the margin. Agreement between methods doesn't show that they're right.", "quantities": [{"quantity": "1000 over the mean static permittivity", "methods_and_checks": ["DFT in VASP at 0 K, in small ordered cells, from structures that the learned potential PET-MAD proposed. Each functional has its own relaxations. A ferroelectric cell's permittivity is that of one frozen domain. So a dopant or strain that makes it more polar can lower it here, and yet raise it at room temperature, by bringing the Curie point nearer. No such permittivity has a check against measurements. Of the checks against measurements that bear on such cells, r²SCAN+rVV10 passed 1 and missed 3, as the members' records say. It missed the check of changes with doping and alloying. A doped cell is one arrangement in one shape of cell, either of which can decide the sign of a change."], "members": [{"member": "2 O vacancies", "note": "As the cell repeats, its added In atoms form endless rows of sites under 4 Å apart. Its own record lists a doubt.", "r²SCAN+rVV10": 73.2, "PBEsol": 71.2, "LDA": 74.2}, {"member": "4 Sb for Ti", "note": "As the cell repeats, its added Sb and In atoms form an endless network of sites under 4 Å apart.", "r²SCAN+rVV10": 99.6, "PBEsol": 93.2, "LDA": 98.4}, {"member": "4 Ta for Ti", "note": "As the cell repeats, its added In and Ta atoms form an endless network of sites under 4 Å apart.", "r²SCAN+rVV10": 83.9, "PBEsol": 81.7, "LDA": 85.5}], "agreement": {"margin": 0.8, "all methods": {"on_each_member's_sign": {"agree": 3, "disagree": 0}, "on_each_pair's_order": {"agree": 3, "disagree": 0}}, "PBEsol against r²SCAN+rVV10": {"on_each_member's_sign": {"agree": 3, "disagree": 0}, "on_each_pair's_order": {"agree": 3, "disagree": 0}, "mean_difference": -3.53, "mean_absolute_difference_as_percent_of_the_mean_size": 4.1, "mean_absolute_difference_in_changes_between_members_as_percent_of_their_mean_size": 16.7}, "LDA against r²SCAN+rVV10": {"on_each_member's_sign": {"agree": 3, "disagree": 0}, "on_each_pair's_order": {"agree": 3, "disagree": 0}, "mean_difference": 0.467, "mean_absolute_difference_as_percent_of_the_mean_size": 1.5, "mean_absolute_difference_in_changes_between_members_as_percent_of_their_mean_size": 10.6}}}, {"quantity": "the permittivity between fields of ±1 MV/cm along the most polarisable axis", "methods_and_checks": ["DFT in VASP at 0 K, in small ordered cells, from structures that the learned potential PET-MAD proposed. Each functional has its own relaxations. Of the checks against measurements that bear on such cells, r²SCAN+rVV10 passed none and missed 1, as the members' records say. A doped cell is one arrangement in one shape of cell, either of which can decide the sign of a change."], "members": [{"member": "2 O vacancies", "note": "As the cell repeats, its added In atoms form endless rows of sites under 4 Å apart. Its own record lists a doubt.", "r²SCAN+rVV10": 15.8, "PBEsol": 16.0, "LDA": 15.3}, {"member": "4 Sb for Ti", "note": "As the cell repeats, its added Sb and In atoms form an endless network of sites under 4 Å apart.", "r²SCAN+rVV10": 10.3, "PBEsol": 11.3, "LDA": 10.6}, {"member": "4 Ta for Ti", "note": "As the cell repeats, its added In and Ta atoms form an endless network of sites under 4 Å apart.", "r²SCAN+rVV10": 12.2, "PBEsol": 12.7, "LDA": 12.1}], "agreement": {"margin": 0.5, "all methods": {"on_each_member's_sign": {"agree": 3, "disagree": 0}, "on_each_pair's_order": {"agree": 3, "disagree": 0}}, "PBEsol against r²SCAN+rVV10": {"on_each_member's_sign": {"agree": 3, "disagree": 0}, "on_each_pair's_order": {"agree": 3, "disagree": 0}, "mean_difference": 0.567, "mean_absolute_difference_as_percent_of_the_mean_size": 4.4, "mean_absolute_difference_in_changes_between_members_as_percent_of_their_mean_size": 14.5}, "LDA against r²SCAN+rVV10": {"on_each_member's_sign": {"agree": 3, "disagree": 0}, "on_each_pair's_order": {"agree": 3, "disagree": 0}, "mean_difference": -0.1, "mean_absolute_difference_as_percent_of_the_mean_size": 2.3, "mean_absolute_difference_in_changes_between_members_as_percent_of_their_mean_size": 14.5}}}, {"quantity": "the gap, in eV", "methods_and_checks": ["DFT in VASP at 0 K, in small ordered cells, from structures that the learned potential PET-MAD proposed. Each functional has its own relaxations, but for the hybrids and any G₀W₀, which are on the r²SCAN+rVV10 structures. Of the checks against measurements that bear on such cells, HSE06 passed 1 and missed none, as the members' records say. A doped cell is one arrangement in one shape of cell, either of which can decide the sign of a change."], "members": [{"member": "2 O vacancies", "note": "As the cell repeats, its added In atoms form endless rows of sites under 4 Å apart. Its own record lists a doubt.", "r²SCAN+rVV10": 3.8, "PBEsol": 3.22, "LDA": 3.32, "HSE06": 4.92, "dielectric-dependent hybrid": 5.37}, {"member": "4 Sb for Ti", "note": "As the cell repeats, its added Sb and In atoms form an endless network of sites under 4 Å apart.", "r²SCAN+rVV10": 1.83, "PBEsol": 1.09, "LDA": 1.32, "HSE06": 2.98, "dielectric-dependent hybrid": 3.58}, {"member": "4 Ta for Ti", "note": "As the cell repeats, its added In and Ta atoms form an endless network of sites under 4 Å apart.", "r²SCAN+rVV10": 4.24, "PBEsol": 3.63, "LDA": 3.67, "HSE06": 5.32, "dielectric-dependent hybrid": 5.87}], "agreement": {"margin": 0.02, "all methods": {"on_each_member's_sign": {"agree": 3, "disagree": 0}, "on_each_pair's_order": {"agree": 3, "disagree": 0}}, "PBEsol against r²SCAN+rVV10": {"on_each_member's_sign": {"agree": 3, "disagree": 0}, "on_each_pair's_order": {"agree": 3, "disagree": 0}, "mean_difference": -0.643, "mean_absolute_difference_as_percent_of_the_mean_size": 19.6, "mean_absolute_difference_in_changes_between_members_as_percent_of_their_mean_size": 6.6}, "LDA against r²SCAN+rVV10": {"on_each_member's_sign": {"agree": 3, "disagree": 0}, "on_each_pair's_order": {"agree": 3, "disagree": 0}, "mean_difference": -0.52, "mean_absolute_difference_as_percent_of_the_mean_size": 15.8, "mean_absolute_difference_in_changes_between_members_as_percent_of_their_mean_size": 3.7}, "HSE06 against r²SCAN+rVV10": {"on_each_member's_sign": {"agree": 3, "disagree": 0}, "on_each_pair's_order": {"agree": 3, "disagree": 0}, "mean_difference": 1.12, "mean_absolute_difference_as_percent_of_the_mean_size": 33.9, "mean_absolute_difference_in_changes_between_members_as_percent_of_their_mean_size": 2.9}, "dielectric-dependent hybrid against r²SCAN+rVV10": {"on_each_member's_sign": {"agree": 3, "disagree": 0}, "on_each_pair's_order": {"agree": 3, "disagree": 0}, "mean_difference": 1.65, "mean_absolute_difference_as_percent_of_the_mean_size": 50.2, "mean_absolute_difference_in_changes_between_members_as_percent_of_their_mean_size": 7.5}}}]}